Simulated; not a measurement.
{"formula": "K4Pu3SbS8", "space_group": "R-3m", "property": "band gap", "method": {"name": "HSE06, without phonons or spin–orbit coupling", "program": "dft", "known_error": "We have no test on such magnets, and in our tests on four magnetic dioxides of actinides HSE06 missed the measured gap by 0.3 eV on average."}, "notes": ["Whether the gap is direct is left open, since the calculated cell is nearly 4 copies of a smaller one, whose bands it folds together.", "Spin–orbit coupling, which is left out, splits a partly filled f shell, and may change this gap markedly.", "The remaining notes are on the crystal's structure and ground state.", "A partly filled 5f shell has several states in r²SCAN, and a calculation can end in one that is up to 0.1 eV per atom above the lowest, with another gap and another ranking of the magnetic orders.", "r²SCAN puts the filled 5f levels of plutonium too high and the empty ones too low, so the real gap may be much wider than r²SCAN's.", "r²SCAN+rVV10 can choose the wrong magnetic order, or give one to a crystal that really has none."], "caution": "The crystal's structure or ground state is in some doubt; see the notes after the results.", "structure": {"cell": {"a": 8.238, "c": 21.654}, "sites": [["K", "3a", 0, 0, 0], ["K", "9e", 0.5, 0, 0], ["Pu", "9d", 0.5, 0, 0.5], ["Sb", "3b", 0, 0, 0.5], ["S", "6c", 0, 0, 0.2358], ["S", "18h", 0.1678, 0.8322, 0.0982]], "relaxed_in": "r²SCAN+rVV10", "starting_structure": "a calculated one from the Alexandria database"}, "values": {"band_gap_eV": 2.43, "gap_type": null, "least_direct_gap_eV": null, "band_gap_with_spin_orbit_eV": null}, "ground_state": {"method": "r²SCAN+rVV10", "program": "dft", "energy_above_hull_meV_per_atom": 6, "band_gap_eV": 0.86, "band_gap_with_spin_orbit_eV": 0.72, "magnetic_order": "ferromagnetic", "kind_of_order_is_decided_in_this_method": false}, "notes_on_the_results": {"notes": ["HSE06 with spin–orbit coupling isn't set up here for magnets. The change that the coupling makes in r²SCAN+rVV10 would leave a gap of 2.28 eV, but what it does to this partly filled shell there needn't hold in HSE06.", "The remaining notes are on the crystal's structure and ground state.", "The ground state's moments on plutonium are the spins alone, without the orbital moments that spin–orbit coupling brings. The real moments on plutonium, and their order, may be quite different, or they may vanish.", "The magnetic order is undecided, since the lowest states are too close to rank with confidence."]}, "run_times": {"this_property": ["HSE06 single point with band energies, 2 runs (16 atoms, 16 k-points, bands at 4 k-points, spin-polarised): 3.5 to 3.8 min each on 16 vCPUs (Intel Xeon).", "PBEsol+U single point, 2 runs (16 atoms, 9 k-points, spin-polarised): 8 to 30 s each on 4 vCPUs (Intel Xeon).", "PBEsol+U search for the lowest filling of the orbitals (16 atoms, 9 k-points, spin-polarised, light settings): 1.7 min on 4 vCPUs (Intel Xeon).", "Together these used 2.1 vCPU-hours."]}}